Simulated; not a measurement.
{"formula": "C5H13N3O3", "space_group": "P-1", "property": "relaxed structure and formation energy", "method": {"name": "r²SCAN+rVV10", "program": "dft", "known_error": "On molecular and organic crystals with hydrogen in our tests, none with a Hubbard U, it put 14 formation energies 0.1 eV per atom below their measured enthalpies, and made volumes 5% too small, on average. Its competing phases and elements may have used any of our builds. Put on one zero, their energies agreed within 0.13 meV per atom in nine of ten, but about one magnetic run in fifty ended in another state."}, "notes": ["The hull is built from a list of measured and predicted phases of these elements, in the same method. Most of those were relaxed by a learned potential and then loosely by DFT, which in a few left the potential's cell as it was.", "The formation energy leaves out zero-point energy, which matters with so much hydrogen, and in our tests those of compounds rich in N–H bonds lay 0.06 to 0.19 eV per atom below their measured enthalpies.", "The cohesive energy is relative to free atoms, and not to free molecules.", "An organic compound can lie far above the hull and still keep, since its bonds change only over high barriers.", "The groups are judged by their atoms' distances, and leave out bonds to metals.", "A label such as C1 counts that element's sites, in the structure's order.", "The formation energy is relative to graphite, H₂ molecules, O₂ molecules and N₂ molecules.", "Our list of phases has no other structure of this formula, so none was compared.", "In a crystal of molecules, the gap in r²SCAN+rVV10 was typically 35 to 45% narrower than by G₀W₀ in our tests."], "values": {"formation_energy_eV_per_atom": -0.308, "energy_above_hull_meV_per_atom": 253, "cohesive_energy_eV_per_atom": 4.14, "band_gap_eV": 4.19, "gap_is_direct": false, "least_direct_gap_eV": 4.22, "density_g_per_cm3": 1.32, "volume_Å3_per_atom": 8.56, "magnetic_order": "none", "covalent_groups_of_non_metals_per_formula_unit": {"C5H13N2": 1, "NO3": 1}, "dimensions_of_bonding": 0, "is_polar": false, "nearest_neighbours_Å": {"H–N": 1.02, "C–H": 1.09, "O–N": 1.24, "C–N": 1.31}, "neighbours": {"C1": "2 N at 1.31 and 1.32 Å (121° apart) and 1 C at 1.49 Å", "C2, C3 and C4": "2 H at 1.09 to 1.10 Å (106 to 107° apart) and 2 C at 1.49 to 1.54 Å (C–C–C 111 to 112°)", "C5": "3 H at 1.09 Å and 1 C at 1.52 Å", "H1, H3, H4, H6, H8, H10, H11, H12 and H13": "1 C at 1.09 to 1.10 Å", "H2 and H7": "1 N at 1.02 Å, facing 1 O at 1.87 Å (N–H···O 167 to 175°)", "H5 and H9": "1 N at 1.02 Å, facing 1 O at 2.02 to 2.06 Å (N–H···O 149 to 154°)", "O1, O2 and O3": "1 N at 1.24 to 1.26 Å", "N1 and N2": "2 H at 1.02 Å (120° apart) and 1 C at 1.31 to 1.32 Å", "N3": "3 O (1 at 1.24, 1 at 1.25 and 1 at 1.26 Å)"}, "lowest_mixture_of_other_formulas": [{"formula": "NH3·H2O", "space_group": "Pbca", "share_of_atoms": 0.583, "formation_energy_eV_per_atom": -0.675}, {"formula": "NH4CH2O2N", "space_group": "Ibam", "share_of_atoms": 0.229, "formation_energy_eV_per_atom": -0.731, "structure_is_from": "the Materials Project"}, {"formula": "C", "share_of_atoms": 0.188}], "energy_above_that_mixture_meV_per_atom": 253}, "measured": ["Measured at 120 K: a = 6.439 Å, b = 6.765 Å, c = 10.527 Å, α = 73.65°, β = 81.48° and γ = 82.10° (Kopylovich et al., Journal of the Chemical Society, Perkin Transactions 1, 2001; COD 7216870). The relaxed volume is 5.1% smaller. In the measured cell, the relaxed fractional coordinates put every atom but H within 0.20 Å of its measured place, and every H within 0.37 Å. A measured place of H is often rough, above all where it was found with X-rays, which hardly see H and put it too near the atom that it is bonded to.", "Measured: volume 9.02 Å³/atom (120 K, diffraction)."], "structure": {"cell": {"a": 6.396, "b": 6.693, "c": 10.122, "alpha": 77.2, "beta": 77.48, "gamma": 82.1}, "sites": [["C", "2i", 0.0202, 0.3024, 0.3388], ["C", "2i", 0.1251, 0.8194, 0.7025], ["C", "2i", 0.1318, 0.7498, 0.8567], ["C", "2i", 0.2851, 0.8652, 0.9014], ["C", "2i", 0.2884, 0.7975, 0.0547], ["H", "2i", -0.0308, 0.7719, 0.9177], ["H", "2i", 0.0643, 0.591, 0.3581], ["H", "2i", 0.0698, 0.9825, 0.679], ["H", "2i", 0.129, 0.8254, 0.117], ["H", "2i", 0.1868, 0.4429, 0.6744], ["H", "2i", 0.182, 0.5846, 0.8789], ["H", "2i", 0.2377, 0.0579, 0.3775], ["H", "2i", 0.239, 1.0311, 0.8763], ["H", "2i", 0.3069, 0.2946, 0.3955], ["H", "2i", 0.2865, 0.7985, 0.6413], ["H", "2i", 0.3383, 0.633, 0.0817], ["H", "2i", 0.3989, 0.8803, 0.0863], ["H", "2i", 0.4467, 0.8401, 0.8403], ["O", "2i", 0.2381, 0.7761, 0.3837], ["O", "2i", 0.4348, 0.1825, 0.6088], ["O", "2i", 0.496, 0.5373, 0.3415], ["N", "2i", 0.0347, 0.5003, 0.6634], ["N", "2i", 0.2037, 0.2129, 0.3706], ["N", "2i", 0.4347, 0.7102, 0.3724]], "relaxed_in": "r²SCAN+rVV10", "before_relaxation": {"source": "a measured one from the Crystallography Open Database", "space_group": "P-1", "cell": {"a": 6.439, "b": 6.765, "c": 10.527, "alpha": 73.65, "beta": 81.48, "gamma": 82.1}, "sites": [["C", "2i", 0.0052, 0.3222, 0.3401], ["C", "2i", 0.1422, 0.7974, 0.6993], ["C", "2i", 0.1478, 0.7294, 0.8498], ["C", "2i", 0.2967, 0.8456, 0.8955], ["C", "2i", 0.3001, 0.7753, 0.0458], ["H", "2i", 0.0036, 0.7527, 0.8945], ["H", "2i", 0.031, 0.593, 0.3536], ["H", "2i", 0.095, 0.9472, 0.6711], ["H", "2i", 0.1592, 0.806, 0.09], ["H", "2i", 0.185, 0.435, 0.6705], ["H", "2i", 0.1931, 0.5792, 0.8773], ["H", "2i", 0.223, 0.103, 0.3703], ["H", "2i", 0.2514, 0.9959, 0.8685], ["H", "2i", 0.282, 0.306, 0.3858], ["H", "2i", 0.2858, 0.7743, 0.6538], ["H", "2i", 0.3414, 0.6259, 0.0731], ["H", "2i", 0.4017, 0.8486, 0.071], ["H", "2i", 0.4411, 0.8224, 0.8511], ["O", "2i", 0.2249, 0.7934, 0.3792], ["O", "2i", 0.4513, 0.1682, 0.6077], ["O", "2i", 0.4767, 0.5584, 0.3454], ["N", "2i", 0.0535, 0.4838, 0.6609], ["N", "2i", 0.193, 0.2344, 0.3688], ["N", "2i", 0.4183, 0.7278, 0.3725]]}}, "notes_on_the_results": {"notes": ["DFT reaches this structure both by itself and after a learned potential has taken the relaxation's first steps. No distortion of lower symmetry was looked for, except any that an order of spins or orbitals brings, so the crystal may be unstable against one.", "Its volume ends 5% smaller than in the measured structure from which it began. The calculation leaves out thermal and zero-point expansion.", "The strongest bonds, judged by their lengths, form separate C₅H₁₃N₂ and NO₃ groups, and the shortest contact between those is H–O at 1.87 Å. Between atoms other than H it is O–N at 2.88 Å.", "The relaxed crystal is itself among the listed phases, and the Materials Project or the COD lists a sample in its space group.", "No moments survive from a start with parallel spins.", "The band gap is indirect, from the zone-boundary point k = (0.5, 0.5, 0.5) to a point near k = (0.3, 0.24, 0.54). The least direct gap lies at a point near k = (0.37, 0.38, 0.65). Here k is in the reciprocal axes of the conventional cell."]}, "run_times": {"relaxation_and_ground_state": ["The learned potential PET-MAD, first guess at the structure, which DFT may not use (48 atoms): 20 s on 4 vCPUs (Intel Xeon).", "r²SCAN+rVV10 single point, 2 runs (48 atoms, 24 k-points, spin-polarised): 12 to 14 s each on 16 vCPUs (AMD EPYC).", "r²SCAN+rVV10 relaxation, 5 runs (48 atoms): from 9 s (24 k-points, 2 steps) to 39 s (24 k-points, 17 steps) on 16 vCPUs (AMD EPYC), summing to 1.7 min.", "r²SCAN+rVV10 single point with band energies, 3 runs (48 atoms, 24 k-points): from 9 s (bands at 30 k-points) to 21 s (bands at 106 k-points) on 16 vCPUs (AMD EPYC), summing to 43 s.", "Together these used 47 vCPU-minutes."]}}